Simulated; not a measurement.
{"formula": "GdRh2", "space_group": "Fd-3m", "property": "relaxed structure and ground state", "method": {"name": "vdW-DF-cx", "program": "VASP 6.6.1", "in_general": "The crystal is relaxed with density functional theory in VASP, a plane-wave PAW code, using vdW-DF-cx, a nonlocal van der Waals functional, with spin. DFT starts from a learned potential's guess (PET-MAD or PET-OMat) where that lies near the starting structure, and from the starting structure too where the guess goes far. A few collinear magnetic orders are tried wherever a moment survives, and the relaxation keeps the starting symmetry unless such an order lowers it. All this is at 0 K, for perfectly ordered crystals, without zero-point energy, spin–orbit coupling or a Hubbard U. VASP gives the energies, forces and stresses, and our own optimiser moves the atoms and the cell, with the stress corrected for the finite cutoff."}, "caution": "Some of these results are doubtful; see the notes after them.", "structure": {"origin_choice": 2, "cell": {"a": 7.475}, "sites": [["Gd", "8a", 0.125, 0.125, 0.125], ["Rh", "16d", 0.5, 0.5, 0.5]], "relaxed_in": "vdW-DF-cx", "starting_structure": "a calculated one from the Materials Project", "before_relaxation": {"space_group": "Fd-3m", "origin_choice": 2, "cell": {"a": 7.531}, "sites": [["Gd", "8a", 0.125, 0.125, 0.125], ["Rh", "16d", 0.5, 0.5, 0.5]]}}, "values": {"volume_Å3_per_atom": 17.4, "density_g_per_cm3": 11.55, "formation_energy_eV_per_atom": -0.721, "band_gap_eV": 0.0, "magnetic_order": "ferromagnetic", "net_spin_moment_μB_per_formula_unit": 6.98, "largest_atomic_spin_moment_μB": 6.97}, "notes_on_the_results": {"notes": ["Relaxed GdRh₂: space group Fd-3m, 6 atoms in the primitive cell, 17.40 Å³ per atom, 11.55 g/cm³", "Neighbours: Gd has 12 Rh at 3.10 Å and 4 Gd at 3.24 Å. Rh has 6 Rh at 2.64 Å and 6 Gd at 3.10 Å [icosahedron].", "Formation energy: −0.721 eV per atom, from hcp Gd (space group P6_3/mmc, antiferromagnetic in vdW-DF-cx, unlike the real metal) and fcc Rh (space group Fm-3m).", "Magnetism: undecided, since the lowest states are too close to rank with confidence. One has opposed spins and no net moment, and the results here are for another, which is ferromagnetic, with a net moment of 6.98 μB per formula unit (μ₀M = 1.559 T). The moments within atomic spheres, whose radii are about 0.4 of each atom's shortest bond and so grow with it, are Gd 6.97, Rh −0.05 μB.", "This is the lowest state found from five collinear starts. On the structure relaxed from parallel spins, rougher runs with fewer k-points give the states these energies in meV per Gd, by the share of Gd–Gd pairs that are opposed: parallel, 0; 3/4 at 3.24 Å, +4.0; half at 3.24 Å, +4.9; 1/4 at 3.24 Å, +5.1; all at 3.24 Å, +7.4. With the full k-points, and relaxed only where that promised a gain, the best other state lies 3.5 meV per Gd higher.", "Band gap (vdW-DF-cx): none, so it is a metal. The density of states at the Fermi level, averaged over about 0.1 eV, is 0.49 per eV per atom. Its spin polarisation is 3%, in favour of the minority spin."]}, "run_times": {"this_calculation": ["VASP, vdW-DF-cx single point, 9 runs (spin-polarised): from 2.4 min (6 atoms, 6×6×6 k-mesh, light settings) to 40 min (12 atoms, 256 k-points) on 16 vCPUs, summing to 75 min.", "The learned potential PET-OMat, finite-difference Hessian to precondition DFT's relaxation (6 atoms): 12 s on 4 vCPUs (AMD EPYC).", "VASP, vdW-DF-cx relaxation (6 atoms, 6×6×6 k-mesh, spin-polarised, 4 steps): 11 min on 16 vCPUs (Intel Xeon).", "VASP, vdW-DF-cx single point with band energies (6 atoms, 8×8×8 k-mesh, bands at 45 k-points, spin-polarised): 5.5 min on 16 vCPUs (AMD EPYC).", "Together these used 25 vCPU-hours."]}}